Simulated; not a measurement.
{"formula": "YCoRhSi2", "space_group": "I-4m2", "property": "relaxed structure and formation energy", "method": {"name": "r²SCAN", "program": "dft", "known_error": "On alloys and other crystals with few anions or none in our tests, it missed measured formation enthalpies by 0.05 eV per atom and volumes by 1.5% on average. Its competing phases and elements may have used any of our builds. Put on one zero, their energies agreed within 0.13 meV per atom in nine of ten, but about one magnetic run in fifty ended in another state."}, "notes": ["A learned potential took the relaxation's first steps, and DFT finished it. No distortion of lower symmetry was looked for, except any that an order of spins or orbitals brings, so the crystal may be unstable against one.", "The hull is built from a list of measured and predicted phases of these elements, in the same method. Most of those were relaxed by a learned potential and then loosely by DFT, which in a few left the potential's cell as it was.", "In our tests the cohesive energies of 22 transition metals missed by 0.4 eV per atom on average, and a compound carries its elements' errors in proportion.", "The states at the Fermi level are averaged over about 0.1 eV.", "The formation energy is relative to hcp Y (ferromagnetic in r²SCAN, unlike the real metal; the moments lower that metal by about 40 meV per Y atom), ferromagnetic fcc Co (lower in r²SCAN than its usual form), fcc Rh and diamond Si.", "Our list of phases has no other structure of this formula, so none was compared.", "r²SCAN puts the magnetic metals Cr, Fe and Co too low in energy beside many of their compounds, so one that has been made can seem unstable, most of all where that element is among its competing phases. In our tests, the formation energies of CoSb, Co₂P, Zr₂Co, HfCo₂, FeGe, FeSi and Cr₃Si lay about 0.1 to 0.2 eV per atom above measured ones, but those of Pt's alloys with Cr or Fe (CrPt₃, FePt, FePt₃ and Fe₃Pt) lay about as far below."], "structure": {"cell": {"a": 3.947, "c": 9.887}, "sites": [["Y", "2a", 0, 0, 0], ["Co", "2c", 0, 0.5, 0.25], ["Rh", "2d", 0, 0.5, 0.75], ["Si", "4e", 0, 0, 0.3749]], "relaxed_in": "r²SCAN", "before_relaxation": {"source": "a calculated one from the Open Quantum Materials Database", "space_group": "I-4m2", "cell": {"a": 3.965, "c": 9.911}, "sites": [["Y", "2a", 0, 0, 0], ["Co", "2c", 0, 0.5, 0.25], ["Rh", "2d", 0, 0.5, 0.75], ["Si", "4e", 0, 0, 0.3763]]}}, "values": {"formation_energy_eV_per_atom": -0.956, "energy_above_hull_meV_per_atom": 21, "cohesive_energy_eV_per_atom": 5.68, "band_gap_eV": 0.0, "states_at_fermi_level_per_eV_per_atom": 0.45, "unenhanced_sommerfeld_coefficient_mJ_per_K2_per_mol_of_atoms": 1.06, "density_g_per_cm3": 6.62, "volume_Å3_per_atom": 15.4, "magnetic_order": "none", "dimensions_of_bonding": 3, "is_polar": false, "nearest_neighbours_Å": {"Co–Si": 2.33, "Rh–Si": 2.33, "Y–Si": 3.05}, "neighbours": {"Y": "8 Si at 3.05 Å, 4 Co at 3.16 Å and 4 Rh at 3.16 Å", "Co": "4 Si at 2.33 Å, 4 Rh at 2.79 Å and 4 Y at 3.16 Å", "Rh": "4 Si at 2.33 Å, 4 Co at 2.79 Å and 4 Y at 3.16 Å", "Si": "2 Co at 2.33 Å, 2 Rh at 2.33 Å, 1 Si at 2.47 Å and 4 Y at 3.05 Å"}, "shortest_distances_of_other_pairs_Å": {"Y–Y": 3.95, "Co–Co": 3.95, "Rh–Rh": 3.95}, "lowest_mixture_of_other_formulas": [{"formula": "YCo2Si2", "space_group": "I4/mmm", "share_of_atoms": 0.5, "formation_energy_eV_per_atom": -0.76, "structure_is_from": "the Materials Project"}, {"formula": "YRh2Si2", "space_group": "I4/mmm", "share_of_atoms": 0.5, "formation_energy_eV_per_atom": -1.194, "structure_is_from": "the Materials Project"}], "energy_above_that_mixture_meV_per_atom": 21}, "notes_on_the_results": {"notes": ["No state is clearly lower than this one, of those found from six collinear starts."]}, "run_times": {"relaxation_and_ground_state": ["The learned potential PET-OMat, first guess at the structure, which DFT may not use (5 atoms): 10 s on 4 vCPUs (Intel Xeon).", "r²SCAN single point, 10 runs: from 6 s (5 atoms, 400 k-points, light settings) to 27 s (10 atoms, 200 k-points, spin-polarised, light settings) on 4 vCPUs (AMD EPYC), summing to 1.9 min.", "r²SCAN single point, 2 runs (10 atoms, spin-polarised): 16 s (288 k-points, light settings) and 20 s (588 k-points) on 16 vCPUs (AMD EPYC).", "r²SCAN relaxation (5 atoms, 512 k-points, 6 steps): 13 s on 4 vCPUs (AMD EPYC).", "r²SCAN relaxation (10 atoms, 588 k-points, spin-polarised, 4 steps): 66 s on 16 vCPUs (AMD EPYC).", "r²SCAN single point with band energies (5 atoms, 576 k-points, bands at 284 k-points): 18 s on 4 vCPUs (AMD EPYC).", "Together these used 37 vCPU-minutes."]}}